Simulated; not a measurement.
{"formula": "Ni5Zn4In", "space_group": "P4/mmm", "property": "electric field gradients and quadrupole couplings", "method": {"name": "r²SCAN", "program": "our DFT code", "known_error": "In our tests on 74 crystals, 83 quadrupole couplings of various elements lay typically 10% from the measured ones, and within 25% four times in five, though small ones can be far off."}, "notes": ["The gradients are for atoms at rest. Vzz is the tensor's principal value of largest size. A coupling is the size of eQVzz/h, for the isotope's tabulated quadrupole moment Q (Stone, IAEA, INDC(NDS)-0833, 2021). A site's number counts its element's sites in the structure's order.", "Spin–orbit coupling is left out, which can move the gradients at and beside In. In our tests it moved some heavy elements' by next to nothing, and Bi's in Bi₂Se₃ by over half."], "caution": "Some of these results are doubtful; see the notes after them.", "values": {"sites": {"Ni1": {"Vzz_1e21_V_per_m2": -0.59, "asymmetry": 0.0, "isotope": "61Ni", "quadrupole_coupling_size_MHz": 2.3, "highest_NQR_line_MHz": 1.15}, "Ni2": {"Vzz_1e21_V_per_m2": -0.78, "asymmetry": 0.0, "isotope": "61Ni", "quadrupole_coupling_size_MHz": 3.05, "highest_NQR_line_MHz": 1.53}, "Ni3": {"Vzz_1e21_V_per_m2": -0.24, "asymmetry": 0.0, "isotope": "61Ni", "quadrupole_coupling_size_MHz": 0.928, "highest_NQR_line_MHz": 0.464}, "Zn1": {"Vzz_1e21_V_per_m2": 0.22, "asymmetry": 0.0, "isotope": "67Zn", "quadrupole_coupling_size_MHz": 0.642, "highest_NQR_line_MHz": 0.193}, "Zn2": {"Vzz_1e21_V_per_m2": 0.49, "asymmetry": 0.0, "isotope": "67Zn", "quadrupole_coupling_size_MHz": 1.44, "highest_NQR_line_MHz": 0.433}, "In": {"Vzz_1e21_V_per_m2": -4.79, "asymmetry": 0.0, "Vzz_axis": "along c", "isotope": "115In", "quadrupole_coupling_size_MHz": 89.4, "highest_NQR_line_MHz": 14.9}}}, "structure": {"cell": {"a": 2.894, "c": 14.658}, "sites": [["Ni", "1a", 0, 0, 0], ["Ni", "2g", 0, 0, 0.1887], ["Ni", "2g", 0, 0, 0.3793], ["Zn", "2h", 0.5, 0.5, 0.0947], ["Zn", "2h", 0.5, 0.5, 0.2848], ["In", "1d", 0.5, 0.5, 0.5]], "relaxed_in": "r²SCAN", "starting_structure": "a calculated one from the Alexandria database"}, "ground_state": {"method": "r²SCAN", "program": "our DFT code", "energy_above_hull_meV_per_atom": 42, "magnetic_order": "none"}, "notes_on_the_results": {"notes": ["By Löwdin's projections, In's p orbital along the axis of Vzz holds 1.04 electrons, and the two across it 0.79 each on average. These counts move charge from anions to cations, so they compare only between sites with like neighbours, and to about 0.03 electron. In our tests such counts followed large changes of a gradient, but not always those of about 10%.", "The gradient at Ni1, Ni2 and Ni3 is less sure than the known error says. In our repeats of gradients over 0.3 × 10²¹ V/m² that passed our other checks, our DFT code's and VASP's sizes differed by over a quarter at 17 of 48 sites of Ni and 12 of 44 of Ir, against 4% of all others.", "At Ni1, Ni2, Ni3, Zn1 and Zn2, a coarser mesh of k-points may change the gradient by up to a quarter, or by 0.04 × 10²¹ V/m² where it is small."]}, "run_times": {"this_property": ["Our DFT code, r²SCAN single point with electric field gradients (10 atoms, 3,136 k-points): 29 s on 16 vCPUs (Intel Xeon).", "Our DFT code, r²SCAN single point with electric field gradients (10 atoms, 1,452 k-points): 44 s on 4 vCPUs (AMD EPYC).", "Our DFT code, r²SCAN single point (10 atoms, 864 k-points): 33 s on 4 vCPUs (AMD EPYC).", "Together these used 13 vCPU-minutes."]}}